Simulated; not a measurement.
{"formula": "W5Mn", "space_group": "Cmmm", "property": "orbital make-up of the electronic states", "method": {"name": "r²SCAN, with Löwdin's projections of the states", "program": "our DFT code", "known_error": "In our tests on 61 crystals, our DFT code and VASP agreed within 0.05 eV on a centre and 1 point on a share nine times in ten, but another choice of orbitals often changes a share by 10 to 60% of itself, and typically moves a centre by 0.1 eV, or by 0.3 for an early metal's d and 0.7 for a metal's p."}, "notes": ["Our DFT code projects the states on free atoms' orbitals, made orthogonal by Löwdin's method, and our own script averages over energy, so counts and shares are approximate.", "A shell's centre is the mean energy of the middle 80% of its filled states, over all its element's atoms, and its marks are the means around their 10% and 90% points. Its count includes its share of the bonds, so a formally empty shell has one too.", "Energies are from the Fermi level, and states are counted down to −12 eV, or −17 for W 5d. A shell may have gaps between its marks, so its centre is a mean and needn't be a level. Weight in a distant band can pull a mark far out, and the centre too.", "Densities of states are of both spins, and are converged to about 5%, except beside narrow peaks and in dips. Those at the Fermi level are averaged over about 0.1 eV, so beside a steep edge they take in its tail.", "The rest of the states lies in shells that aren't named, such as most elements' outer s, or in no orbital, as between the atoms. Most metals' empty p shells aren't projected on, so their neighbours' counts and shares take in part of that weight.", "These states are calculated without spin–orbit coupling, which would split W 5d.", "The remaining notes are on the crystal's structure and ground state.", "r²SCAN can give a metal moments that are too large, or that the real one lacks, and can choose the wrong order."], "structure": {"cell": {"a": 4.422, "b": 13.242, "c": 3.157}, "sites": [["W", "2a", 0, 0, 0], ["W", "4i", 0, 0.3346, 0], ["W", "4j", 0, 0.1645, 0.5], ["Mn", "2c", 0.5, 0, 0.5]], "relaxed_in": "r²SCAN", "starting_structure": "a calculated one from the Alexandria database"}, "values": {"filled_shells": {"W 5d": {"electrons_per_atom": 5.0, "centre_eV": -2.92, "lower_mark_eV": -5.2, "upper_mark_eV": -0.9}, "Mn 3d": {"electrons_per_atom": 5.7, "centre_eV": -2.26, "lower_mark_eV": -4.2, "upper_mark_eV": -0.5}}, "states_at_the_fermi_level_per_eV_per_atom": 0.55, "mean_states_per_eV_per_atom_in_ranges_from_the_fermi_level": {"−1.5 to 0 eV": 0.81, "−0.3 to 0 eV": 0.75, "0 to 0.3 eV": 0.48, "0 to 1.5 eV": 0.57}, "shares_at_the_fermi_level_percent": {"W 5d": 64, "Mn 3d": 19, "the rest": 17}, "states_at_the_fermi_level_per_eV_per_atom_of_its_element": {"W 5d": 0.42, "Mn 3d": 0.62}}, "ground_state": {"method": "r²SCAN", "program": "our DFT code", "energy_above_hull_meV_per_atom": 106, "magnetic_order": "ferromagnetic"}, "notes_on_the_results": {"notes": ["Within 1.5 eV of the Fermi level the density of states, per eV and atom and averaged over about 0.1 eV, is highest (1.13) at the lower end of that range. Within 1.5 eV of the Fermi level it is lowest (0.46) at +0.25 eV."]}, "run_times": {"this_property": ["Our DFT code, r²SCAN single point with density of states (6 atoms, 891 k-points, 5,376-point k-mesh for the density of states, spin-polarised): 54 s on 16 vCPUs (Intel Xeon)."]}}